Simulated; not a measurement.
{"formula": "V4SnC2S", "space_group": "P-6m2", "property": "plasma frequency and Fermi velocity", "method": {"name": "r²SCAN", "program": "The DFT code and BoltzTraP2 26.3.1", "known_error": "In our tests on 28 metals, its plasma frequencies missed the measured ones by 13% in the median and were mostly too high, most of all in the magnets Fe and FeSn, at 1.7 and 2.6 times the measured."}, "notes": ["BoltzTraP2 interpolated the bands from 96 irreducible k-points. The sums over the Fermi surface are at 300 K, without spin–orbit coupling. The plasma frequency is Drude's, unscreened. All electrons are taken to have one mean free path λ, which isn't calculated. Correlations that make electrons heavier are left out.", "These are the figures of the magnetic order that is given, and can change much with that order.", "The remaining notes are on the crystal's structure and ground state.", "r²SCAN can give a metal moments that are too large, or that the real one lacks, and can choose the wrong order."], "values": {"plasma_frequency_eV": 3.14, "rms_fermi_velocity_1e5_m_per_s": 3.17, "resistivity_times_mean_free_path_1e-16_ohm_m2": 17.6, "lowest_plasma_frequency_eV": 1.35, "highest_plasma_frequency_eV": 3.73, "resistivity_times_mean_free_path_along_best_axis_1e-16_ohm_m2": 12.5, "resistivity_times_mean_free_path_along_worst_axis_1e-16_ohm_m2": 92.5}, "structure": {"cell": {"a": 3.111, "c": 11.827}, "sites": [["V", "2g", 0, 0, 0.3622], ["V", "2h", "1/3", "2/3", 0.1924], ["Sn", "1a", 0, 0, 0], ["C", "2i", "2/3", "1/3", 0.2727], ["S", "1d", "1/3", "2/3", 0.5]], "relaxed_in": "r²SCAN", "starting_structure": "a calculated one from the Open Quantum Materials Database"}, "ground_state": {"method": "r²SCAN", "program": "dft", "energy_above_hull_meV_per_atom": 83, "magnetic_order": "antiferromagnetic"}, "notes_on_the_results": {"notes": ["The plasma frequency is 3.73 eV in the ab plane and 1.35 along c, with a root mean square of 3.14. On their own k-mesh, these sums have 0.47 states per eV and atom at the Fermi level.", "The resistivity times λ is 12.5 × 10⁻¹⁶ Ω m² in the ab plane and 92.5 along c, with a harmonic mean of 17.6."]}, "run_times": {"this_property": ["r²SCAN single point with band energies, 3 runs (16 atoms, 900 k-points, spin-polarised): from 28 s (bands at 54 k-points) to 87 s (bands at 320 k-points) on 16 vCPUs (AMD EPYC), summing to 2.6 min.", "BoltzTraP2, band interpolation and Boltzmann transport, 2 runs (16 atoms, 20 bands): 8 s (54 irreducible k-points) and 8 s (96 irreducible k-points) on 4 vCPUs (AMD EPYC).", "Together these used 42 vCPU-minutes."]}}